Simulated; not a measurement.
{"formula": "TaO(PO4)", "space_group": "Cc", "property": "infrared spectrum", "method": {"name": "r²SCAN, from the harmonic vibrations at Γ and the Born charges", "program": "dft", "known_error": "In our tests of r²SCAN on 200 measured infrared and Raman lines of 41 crystals, half of the frequencies were within 1.6% and nine in ten within 7%, soft ones worst, but no intensity was compared with a measurement."}, "notes": ["By symmetry, the optical modes are 19A′ + 20A″, seen in both Raman and infrared spectra.", "Only a few kinds of bond are examined in naming a mode's motion, so it may also stretch others.", "The lines are at their harmonic, transverse frequencies. Stability away from Γ wasn't calculated. Intensities are areas, averaged over directions and for a mole of the formula as it's written. A relative one has the largest as 100. Brackets give the direction of the field that is absorbed. Only the main shares of the kinetic energy are given.", "The values leave out spin–orbit coupling.", "The remaining notes are on the crystal's structure and ground state.", "In a wide-gap oxide of Ti, V, Nb, Ta, Mo or W, the gap in r²SCAN is typically 0 to 15% below the measured edge of absorption, by our tests."], "caution": "The crystal's structure or ground state is in some doubt; see the notes after the results.", "structure": {"cell": {"a": 7.442, "b": 7.404, "c": 7.486, "beta": 120.39}, "sites": [["Ta", "4a", 0, 0.247, 0], ["P", "4a", 0.2432, 0.3734, 0.7435], ["O", "4a", 0.0731, 0.4941, 0.5761], ["O", "4a", 0.149, 0.2538, 0.8406], ["O", "4a", 0.2447, 0.1791, 0.2448], ["O", "4a", 0.337, 0.2547, 0.6453], ["O", "4a", 0.4144, 0.4925, 0.9125]], "relaxed_in": "r²SCAN", "starting_structure": "a calculated one from the Open Quantum Materials Database"}, "values": {"infrared_active_lines": 39, "strongest_line_cm-1": 1040, "its_intensity_km_per_mol": 2422, "total_intensity_km_per_mol": 11193, "highest_polar_longitudinal_frequency_cm-1": 1241, "lines": [{"frequency_cm-1": 50, "symmetry": "A′ (⊥ b)", "relative_intensity": 20, "raman_active": true, "kinetic_energy": "Ta 64%, O 24%"}, {"frequency_cm-1": 90, "symmetry": "A″ (∥ b)", "relative_intensity": 0, "raman_active": true, "kinetic_energy": "O 88%", "motion": "turns PO₄ groups"}, {"frequency_cm-1": 136, "symmetry": "A″ (∥ b)", "relative_intensity": 2, "raman_active": true, "kinetic_energy": "Ta 67%, O 32%"}, {"frequency_cm-1": 144, "symmetry": "A′ (⊥ b)", "relative_intensity": 29, "raman_active": true, "kinetic_energy": "Ta 54%, O 42%"}, {"frequency_cm-1": 148, "symmetry": "A″ (∥ b)", "relative_intensity": 0, "raman_active": true, "kinetic_energy": "O 82%, P 16%", "motion": "shifts PO₄ groups"}, {"frequency_cm-1": 168, "symmetry": "A′ (⊥ b)", "relative_intensity": 0, "raman_active": true, "kinetic_energy": "O 97%", "motion": "turns PO₄ groups"}, {"frequency_cm-1": 187, "symmetry": "A″ (∥ b)", "relative_intensity": 0, "raman_active": true, "kinetic_energy": "Ta 56%, O 42%"}, {"frequency_cm-1": 198, "symmetry": "A′ (⊥ b)", "relative_intensity": 3, "raman_active": true, "kinetic_energy": "O 85%"}, {"frequency_cm-1": 220, "symmetry": "A″ (∥ b)", "relative_intensity": 4, "raman_active": true, "kinetic_energy": "O 75%, Ta 23%", "motion": "turns PO₄ groups"}, {"frequency_cm-1": 235, "symmetry": "A′ (⊥ b)", "relative_intensity": 28, "raman_active": true, "kinetic_energy": "O 72%, Ta 28%"}, {"frequency_cm-1": 246, "symmetry": "A″ (∥ b)", "relative_intensity": 0, "raman_active": true, "kinetic_energy": "O 86%", "motion": "turns PO₄ groups"}, {"frequency_cm-1": 269, "symmetry": "A′ (⊥ b)", "relative_intensity": 8, "raman_active": true, "kinetic_energy": "O 91%", "motion": "turns PO₄ groups"}, {"frequency_cm-1": 303, "symmetry": "A′ (⊥ b)", "relative_intensity": 0, "raman_active": true, "kinetic_energy": "O 72%, P 28%", "motion": "shifts PO₄ groups"}, {"frequency_cm-1": 308, "symmetry": "A″ (∥ b)", "relative_intensity": 9, "raman_active": true, "kinetic_energy": "O 46%, Ta 39%"}, {"frequency_cm-1": 344, "symmetry": "A′ (⊥ b)", "relative_intensity": 16, "raman_active": true, "kinetic_energy": "O 95%"}, {"frequency_cm-1": 361, "symmetry": "A′ (⊥ b)", "relative_intensity": 3, "raman_active": true, "kinetic_energy": "O 99%"}, {"frequency_cm-1": 366, "symmetry": "A″ (∥ b)", "relative_intensity": 0, "raman_active": true, "kinetic_energy": "O 98%"}, {"frequency_cm-1": 388, "symmetry": "A″ (∥ b)", "relative_intensity": 4, "raman_active": true, "kinetic_energy": "O 86%"}, {"frequency_cm-1": 394, "symmetry": "A″ (∥ b)", "relative_intensity": 0, "raman_active": true, "kinetic_energy": "O 90%"}, {"frequency_cm-1": 406, "symmetry": "A′ (⊥ b)", "relative_intensity": 0, "raman_active": true, "kinetic_energy": "O 98%", "motion": "bends PO₄ groups"}, {"frequency_cm-1": 419, "symmetry": "A″ (∥ b)", "relative_intensity": 3, "raman_active": true, "kinetic_energy": "O 72%, Ta 26%"}, {"frequency_cm-1": 467, "symmetry": "A″ (∥ b)", "relative_intensity": 9, "raman_active": true, "kinetic_energy": "O 98%", "motion": "bends PO₄ groups"}, {"frequency_cm-1": 476, "symmetry": "A′ (⊥ b)", "relative_intensity": 42, "raman_active": true, "kinetic_energy": "O 97%", "motion": "stretches Ta–O"}, {"frequency_cm-1": 503, "symmetry": "A′ (⊥ b)", "relative_intensity": 56, "raman_active": true, "kinetic_energy": "O 95%", "motion": "stretches Ta–O"}, {"frequency_cm-1": 554, "symmetry": "A′ (⊥ b)", "relative_intensity": 0, "raman_active": true, "kinetic_energy": "O 53%, P 42%", "motion": "bends PO₄ groups"}, {"frequency_cm-1": 563, "symmetry": "A″ (∥ b)", "relative_intensity": 0, "raman_active": true, "kinetic_energy": "O 56%, P 44%", "motion": "bends PO₄ groups"}, {"frequency_cm-1": 609, "symmetry": "A′ (⊥ b)", "relative_intensity": 0, "raman_active": true, "kinetic_energy": "O 69%, P 30%", "motion": "bends PO₄ groups"}, {"frequency_cm-1": 611, "symmetry": "A″ (∥ b)", "relative_intensity": 0, "raman_active": true, "kinetic_energy": "O 68%, P 28%", "motion": "bends PO₄ groups"}, {"frequency_cm-1": 618, "symmetry": "A′ (⊥ b)", "relative_intensity": 0, "raman_active": true, "kinetic_energy": "O 69%, P 27%", "motion": "bends PO₄ groups"}, {"frequency_cm-1": 641, "symmetry": "A″ (∥ b)", "relative_intensity": 0, "raman_active": true, "kinetic_energy": "O 67%, P 33%", "motion": "bends PO₄ groups"}, {"frequency_cm-1": 840, "symmetry": "A″ (∥ b)", "relative_intensity": 0, "raman_active": true, "kinetic_energy": "O 91%", "motion": "stretches Ta–O"}, {"frequency_cm-1": 971, "symmetry": "A′ (⊥ b)", "relative_intensity": 45, "raman_active": true, "kinetic_energy": "O 63%, P 37%", "motion": "stretches P–O antisymmetrically"}, {"frequency_cm-1": 996, "symmetry": "A″ (∥ b)", "relative_intensity": 79, "raman_active": true, "kinetic_energy": "O 62%, P 37%", "motion": "stretches P–O antisymmetrically"}, {"frequency_cm-1": 1016, "symmetry": "A″ (∥ b)", "relative_intensity": 0, "raman_active": true, "kinetic_energy": "O 66%, P 34%", "motion": "stretches P–O antisymmetrically"}, {"frequency_cm-1": 1017, "symmetry": "A′ (⊥ b)", "relative_intensity": 0, "raman_active": true, "kinetic_energy": "O 67%, P 33%", "motion": "stretches P–O antisymmetrically"}, {"frequency_cm-1": 1040, "symmetry": "A′ (⊥ b)", "relative_intensity": 100, "raman_active": true, "kinetic_energy": "O 60%, P 40%", "motion": "stretches P–O antisymmetrically"}, {"frequency_cm-1": 1065, "symmetry": "A″ (∥ b)", "relative_intensity": 1, "raman_active": true, "kinetic_energy": "O 96%", "motion": "stretches P–O"}, {"frequency_cm-1": 1102, "symmetry": "A′ (⊥ b)", "relative_intensity": 0, "raman_active": true, "kinetic_energy": "O 97%", "motion": "stretches P–O"}, {"frequency_cm-1": 1171, "symmetry": "A″ (∥ b)", "relative_intensity": 0, "raman_active": true, "kinetic_energy": "O 72%, P 28%", "motion": "stretches P–O antisymmetrically"}]}, "ground_state": {"method": "r²SCAN", "program": "dft", "energy_above_hull_meV_per_atom": 20, "magnetic_order": "none"}, "notes_on_the_results": {"notes": ["The Born charges, as means over directions and each element's atoms, are 7.24 for Ta, 4.66 for P and −2.38 for O. A line's dipole needn't follow from the mean Born charges, since their principal values run from 5.02 to 9.87 for Ta and from −6.97 to −1.00 for O.", "The remaining notes are on the crystal's structure and ground state.", "The crystal lies 20 meV per atom above another structure of this formula, one from the Materials Project in space group Pnma."]}, "run_times": {"this_property": ["r²SCAN DFPT Γ-point phonons, permittivity and Born charges with their ground state (14 atoms, 54 k-points, further k-points of its own for the field's response): 40 s on 16 vCPUs (Intel Xeon)."]}}